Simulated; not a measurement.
{"formula": "CdZn3Se4", "space_group": "P-4m2", "property": "surface energy and band edges", "of": {"face": "(1 1 4)", "termination": "CdZn3Se4, with CdZn3Se4 at 2.04 Å beneath it as cut"}, "method": {"name": "r²SCAN+rVV10 on a slab, with HSE06 for the band edges that are marked so", "program": "dft", "known_error": "In our tests on ten faces, ionisation energies were on average 0.4 eV off in HSE06 and 0.8 in r²SCAN, and up to 1.1 and 1.7 too low (MgO), and seven faces' affinities 0.3 and 0.4 eV off on average, and up to 0.9 and 1.2; the surface energy is untested."}, "notes": ["The cut breaks 6.4 Zn–Se (2.45 Å) and 2.1 Cd–Se (2.62 Å) bonds per nm², for the two new faces together.", "The slab is bare and stoichiometric. A learned potential (PET-OMat) chose its cut and starting positions, from which r²SCAN+rVV10 relaxed it, with its middle held. A reconstruction may have been missed.", "The remaining notes are on the crystal's structure and ground state.", "The gap in r²SCAN+rVV10 is typically 20 to 30% too narrow, by our tests."], "values": {"surface_energy_J_per_m2": 0.52, "ionisation_energy_eV": 5.92, "electron_affinity_eV": 4.38, "ionisation_energy_hse06_eV": 6.24, "electron_affinity_hse06_eV": 4.13, "gap_at_face_eV": 1.54, "tensile_surface_stress_averaged_over_directions_N_per_m": 0.4, "outer_atoms_move_out_from_slab_middle_A": {"Se": {"least": 0.12, "greatest": 0.24}, "Zn": -0.51, "Cd": -0.41}}, "structure": {"cell": {"a": 4.051, "c": 11.604}, "sites": [["Cd", "1a", 0, 0, 0], ["Zn", "1d", 0, 0, 0.5], ["Zn", "2f", 0.5, 0.5, 0.2616], ["Se", "2g", 0, 0.5, 0.1432], ["Se", "2g", 0, 0.5, 0.6192]], "relaxed_in": "r²SCAN+rVV10", "starting_structure": "a calculated one from the Alexandria database", "slab": {"atoms": 72, "thickness_A": 18.3, "surface_cell": {"a": 5.73, "b": 16.31, "gamma": 90.0}}}, "ground_state": {"method": "r²SCAN+rVV10", "program": "dft", "energy_above_hull_meV_per_atom": 10, "magnetic_order": "none"}, "run_times": {"this_property": ["The learned potential PET-OMat, first guess at the structure, which DFT may not use (8 atoms): 9 s on 4 vCPUs (AMD EPYC).", "The learned potential PET-OMat, screening and relaxations of candidate slabs, 3 runs (at most 128 atoms): from 21 s (1 face) to 3.3 min (14 faces) on 16 vCPUs, summing to 4.1 min.", "r²SCAN+rVV10 relaxation in a fixed cell, 7 runs (cell with vacuum): from 12 s (16 atoms, 9 k-points, 4 steps) to 70 s (72 atoms, 3 k-points, 5 steps) on 16 vCPUs (AMD EPYC), summing to 3.6 min.", "r²SCAN+rVV10 relaxation in a fixed cell (16 atoms, 9 k-points, cell with vacuum, 4 steps): 20 s on 4 vCPUs (AMD EPYC).", "r²SCAN+rVV10 single point, 7 runs (cell with vacuum): from 17 s (32 atoms, 16 k-points) to 74 s (72 atoms, 8 k-points) on 16 vCPUs (AMD EPYC), summing to 4.3 min.", "r²SCAN+rVV10 single point, 10 runs: from 13 s (8 atoms, 60 k-points) to 55 s (24 atoms, 10 k-points, cell with vacuum) on 4 vCPUs (AMD EPYC), summing to 4.4 min.", "r²SCAN+rVV10 single point with band energies, 4 runs (cell with vacuum): from 26 s (32 atoms, 16 k-points, bands at 17 k-points) to 4.2 min (72 atoms, 8 k-points, bands at 18 k-points) on 16 vCPUs (AMD EPYC), summing to 6.2 min.", "r²SCAN+rVV10 single point with band energies, 2 runs (8 atoms, bands at 1 k-point): 9 s (36 k-points) and 10 s (50 k-points) on 4 vCPUs (AMD EPYC).", "HSE06 single point (8 atoms, 50 k-points): 9 s on 16 vCPUs (AMD EPYC).", "HSE06 single point (48 atoms, 3 k-points, cell with vacuum): 15 min on 32 vCPUs (AMD EPYC).", "HSE06 single point, 3 runs (cell with vacuum): from 1.7 min (16 atoms, 9 k-points) to 5.8 min (24 atoms, 6 k-points) on 16 vCPUs (AMD EPYC), summing to 10 min.", "Together these used 16 vCPU-hours.", "These runs were for 4 cuts of its faces together."]}}